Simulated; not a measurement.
{"formula": "RbNb4Br11", "space_group": "Pmma", "property": "effective masses", "method": {"name": "r²SCAN+rVV10 without spin–orbit coupling or phonons, as the bare bands' conductivity masses, averaged over each edge's carriers at 300 K", "program": "The DFT code and BoltzTraP2 26.3.1"}, "notes": ["A carrier's mass is the harmonic mean over directions.", "The distance to the next band is the least at one k-point, among the states within 0.1 eV of the edge.", "Coordinates of k are in the reciprocal axes of the conventional cell."], "caution": "Some of these results are doubtful; see the notes after them.", "values": {"electron_mass_mₑ": 2.6, "electron_masses_by_direction_mₑ": {"along b": 1.6, "along c": 2.2, "along a": 12}, "electron_density_of_states_mass_mₑ": 2.8, "effective_density_of_conduction_states_at_300_K_per_cm3": 1.2e+20, "conduction_bottom_at": "zone-boundary point k = (0, 0, 0.5)", "distance_to_the_next_conduction_band_eV": 0.0, "hole_mass_mₑ": 3.0, "hole_masses_by_direction_mₑ": {"along a": 1.3, "along c": 6.2, "along b": 16}, "hole_density_of_states_mass_mₑ": 4.7, "effective_density_of_valence_states_at_300_K_per_cm3": 2.5e+20, "valence_top_at": "Γ", "distance_to_the_next_valence_band_eV": 0.0}, "structure": {"cell": {"a": 16.929, "b": 7.262, "c": 6.933}, "sites": [["Rb", "2e", 0.25, 0, 0.499], ["Nb", "4g", 0, 0.2925, 0], ["Nb", "4j", 0.1392, 0.5, 0.1193], ["Br", "2f", 0.25, 0.5, 0.4174], ["Br", "4i", 0.0848, 0, 0.8563], ["Br", "4j", 0.0862, 0.5, 0.7732], ["Br", "4k", 0.25, 0.2616, 0.9802], ["Br", "8l", 0.0796, 0.2431, 0.3237]], "relaxed_in": "r²SCAN+rVV10", "starting_structure": "a calculated one from the Materials Project"}, "ground_state": {"method": "r²SCAN+rVV10", "program": "dft", "energy_above_hull_meV_per_atom": 3, "magnetic_order": "none"}, "notes_on_the_results": {"notes": ["The gap of these bands, 0.48 eV, is well under HSE06's with spin–orbit coupling, 1.10, so their edges may be other states than the real ones, or have other shapes.", "A check of the slopes at some points suggests that the interpolation makes the holes about 11% too heavy.", "The remaining notes are on the crystal's structure and ground state.", "In r²SCAN+rVV10, a gap as narrow as this crystal's is often half the real one, or less."], "on_the_method": {"known_error": "These bands' gap is far from HSE06's, which our tests don't cover, and a light band's mass can then be off by a factor of two or more."}}, "run_times": {"this_property": ["r²SCAN+rVV10 single point with band energies, 7 runs (32 atoms, 36 k-points): from 12 s (bands at 1 k-point) to 2.0 min (bands at 320 k-points) on 16 vCPUs (AMD EPYC), summing to 7.2 min.", "BoltzTraP2, band interpolation and Boltzmann transport (32 atoms, 6 bands, 519 irreducible k-points): 5 s on 4 vCPUs (AMD EPYC).", "Together these used 1.9 vCPU-hours."]}}